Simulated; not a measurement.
{"property": "hyperfine couplings of a paramagnetic defect, as ESR and ENDOR would see them", "host": "wurtzite GaN", "formula": "GaN", "defect": "Be on a site of Ga next to Mn on a site of Ga", "symbol": "Be_Ga–Mn_Ga", "charge": 1, "spin_S": "1", "method": "Every coupling is calculated by DFT, and not measured, in the plane-wave PAW program VASP 6.6.1 (a patched build), with the tensors as in Szász, Hornos, Marsman and Gali (Phys. Rev. B 88, 075202). Each is under its method's name: the screened hybrid HSE06; DD-PBE0, an unscreened hybrid with a share of 1/ε∞ = 0.184 of exact exchange (with ε∞ from r²SCAN in our DFT code); the meta-GGA r²SCAN; or the GGA PBEsol. With less exact exchange a trapped carrier tends to spread further. The cell has 156 sites, on r²SCAN's lattice from our DFT code, with the Γ point alone, a cutoff of 405 eV and the PAW files Be_sv, Ga_d_GW, Mn_pv and N. The starting structure and the spin came from an earlier search over sites, shapes and spins, in r²SCAN and HSE06 in our DFT code. HSE06 relaxed it at that spin, aiming at forces under 0.05 eV/Å. Each method was then made self-consistent at that one structure and spin, from HSE06's orbitals. To show the one k-point's error, which is probably smaller in the hybrids, PBEsol was also run on a 2×2×2 Monkhorst–Pack mesh. The contact term includes VASP's perturbative term for the core's polarisation at Mn and N, which VASP finds with a GGA's potential in every method. It leaves out the frozen core's polarisation at Ga. No zero-field splitting is given, since this method can't give one for spins on heavier atoms or on separate anions. The calculation is scalar-relativistic, with no spin–orbit coupling, and so has no g shift and no orbital term. It has no vibrations either. Nuclear spins, moments and abundances are from EasySpin's table, after Stone (IAEA INDC(NDS)-0658 and 0650).", "lab_check": "For transition-metal guests' own nuclei, the method missed its check against 28 measured couplings: HSE06's median error in a coupling's size was 39%, with 8 within 30%. DD-PBE0's was 39%, r²SCAN's 51% and PBEsol's 48%. Even the 16 d³ and d⁵ ions of V to Fe, which have little orbital moment, were all too small in size in HSE06, by 30 to 57%. The 5 d⁷ and d⁸ ions of Co, Ni and Cu, whose orbital term is left out, were all too large, by 15 to 216%. For nuclei other than transition-metal guests' own, the method passed its check against 73 measured couplings of 45 centres: HSE06's median error in a coupling's size was 7%, with 65 within 30%. DD-PBE0's was 7%, r²SCAN's 10% and PBEsol's 19%. HSE06's median error in 16 measured quadrupole couplings' sizes was 8%, and 58 of 71 centres had the point group of their source's model. Signs weren't checked, and many of the measured values were read from abstracts or from others' tables. Another 8 measured centres have no finished calculation.", "known_error": "In tests in HSE06 on a few centres, the largest coupling of the atom with the most spin changed by up to 7% in a cell twice as large (5 centres, in SiC, AlN, Si₃N₄ and HfO₂), by up to 3% with a higher cutoff and finer grids (9 centres), and by under 1% when relaxed further (10). In the first two of those tests, weaker couplings changed by up to 11% and 6%. All of those were at the Γ point. For five more centres in smaller cells of InGaZnO₄, In₂O₃ and ZnO, three of them at a mean-value point, the higher cutoff and finer grids changed none by over 4%. In narrower gaps the spin reaches further, and the errors are larger: for Se⁺ in Si, in PBEsol, 512 sites on a mesh changed the nearest Si's coupling by about 20%, and a weaker one by over a factor of two. Each PAW file was tested on a few small radicals or free ions, against all-electron X2C in PySCF in the same functional, with the coupling's operator by our own code. Each isotope below has VASP's error in a for the worst test with s-like spin, and for the worst with pure p or d spin, whose a comes from polarisation alone, where there was such a test. Those errors are percentages of the all-electron HSE06 value, and a positive one lies on the side away from zero. With p or d spin, much of r²SCAN's and PBEsol's difference from HSE06 in a is this error in the core's treatment, so b and the atoms' spins compare the functionals more fairly. The field gradients weren't tested in that way. Quadrupole couplings of B, Zn, Ga, Ge and In may be somewhat off. Searching 61 defects again, with three times the random moves, found a lower state at 7 of their 183 stable charges (4%).", "definitions": "Couplings are for H = S·A·I, with the state's whole spin S, and include the sign of the isotope's magnetic moment. The isotropic part a is the contact term. The axial part b is half of the dipolar principal value of largest size, so an axial tensor has a + 2b along its axis and a − b across it. At g = 2, 28.0 MHz splits a line by 1 mT. Vzz is the electric field gradient's principal value of largest size, and η is |Vxx − Vyy|/|Vzz|. In the methods other than HSE06, b and Vzz are from the principal values whose axes lie nearest to HSE06's. An atom's spin is the net spin, in electrons, of all the space that is nearer to it than to any other atom, so a vacancy's is shared among its neighbours. The parts by angular momentum are those within its PAW sphere, which misses much of a diffuse orbital and can take in some of a neighbour's. Places are in Å from the defect's middle. They and the axes are in the Cartesian frame of the primitive cell below. A small v is a vacancy.", "notes": ["Spin lies in the d shell of Mn. Except in high-spin d⁵ and octahedral d³, the missing orbital term can change its couplings by up to a factor of three, or even their sign.", "The quadrupole coupling of Be may be somewhat too large, through its PAW file.", "In r²SCAN the a of Be is a little rough. "], "structure_in_HSE06": {"in_words": "One Be lies 0.33 Å from a 4-fold site of Ga, with 3 N at 1.73 Å. One Mn lies on a 4-fold site of Ga, with 4 N at 1.72 to 1.84 Å. Those two atoms are 3.43 Å apart.", "atoms_as_element_x_y_z_spin": ["Be -0.78 0.45 -1.46 0.01", "Mn 0.78 -0.45 1.46 2.20", "N -0.64 0.37 0.96 -0.09", "N 0.69 -0.40 -1.79 0.00", "N -2.26 -0.40 -1.75 0.00", "N -0.78 2.16 -1.75 0.00", "N 2.29 0.40 0.86 -0.06", "N 0.80 -2.18 0.86 -0.06", "N 0.82 -0.47 3.30 -0.05"]}, "spin_on_all_atoms_by_element": {"HSE06": {"Be": 0.01, "Ga": 0.1, "Mn": 2.2, "N": -0.3}, "DD-PBE0": {"Be": 0.01, "Ga": 0.1, "Mn": 2.06, "N": -0.16}, "r²SCAN": {"Be": 0.01, "Ga": 0.11, "Mn": 1.95, "N": -0.07}, "PBEsol": {"Be": 0.01, "Ga": 0.12, "Mn": 1.76, "N": 0.11}, "PBEsol on the mesh": {"Be": 0.01, "Ga": 0.12, "Mn": 1.74, "N": 0.13}}, "isotopes": {"⁵⁵Mn": {"I": "5/2", "γ/2π_MHz/T": 10.529, "Q_barn": 0.33, "natural_abundance_percent": 100.0, "tests_on_radicals": {"with pure d spin": {"all_electron_a_in_HSE06_MHz": -291, "VASP's_error_percent": {"HSE06": -9, "r²SCAN": 13, "PBEsol": 0}}}}, "⁹Be": {"I": "3/2", "γ/2π_MHz/T": -5.983, "Q_barn": 0.0529, "natural_abundance_percent": 100.0, "tests_on_radicals": {"with s-like spin": {"all_electron_a_in_HSE06_MHz": -180, "VASP's_error_percent": {"HSE06": 0, "r²SCAN": -8, "PBEsol": 1}}, "VASP's_error_in_b_in_HSE06_percent": -4}}, "⁶⁹Ga": {"I": "3/2", "γ/2π_MHz/T": 10.248, "Q_barn": 0.171, "natural_abundance_percent": 60.108, "tests_on_radicals": {"with s-like spin": {"all_electron_a_in_HSE06_MHz": 1783, "VASP's_error_percent": {"HSE06": -1, "r²SCAN": -3, "PBEsol": 0}}, "with pure p spin": {"all_electron_a_in_HSE06_MHz": -310, "VASP's_error_percent": {"HSE06": 22, "r²SCAN": 31, "PBEsol": 5}}, "VASP's_error_in_b_in_HSE06_percent": -2}}, "¹⁴N": {"I": "1", "γ/2π_MHz/T": 3.078, "Q_barn": 0.02044, "natural_abundance_percent": 99.632, "tests_on_radicals": {"with s-like spin": {"all_electron_a_in_HSE06_MHz": 127, "VASP's_error_percent": {"HSE06": 2, "r²SCAN": 13, "PBEsol": 5}}, "with pure p spin": {"all_electron_a_in_HSE06_MHz": 26.2, "VASP's_error_percent": {"HSE06": 6, "r²SCAN": 67, "PBEsol": 22}}, "VASP's_error_in_b_in_HSE06_percent": 3}}}, "about_the_shells": "No symmetry was imposed on the runs. The approximate point group has those of the crystal's operations that keep the nearby atoms within 0.07 Å (0.2 Å in a flexible network, if its bonds match), and the main spins and their couplings within 15%, in HSE06 or on a mesh if one was run. Spins and tensors are averaged over it, since the supercell and its k-point often have less symmetry than the defect. Where they split like nuclei by more than that, the group found is too low. A shell is the nuclei of one element that lie about as far from the defect's middle and whose principal values match within about 5% of the largest, by symmetry or by chance. Its values are their mean, and its place, neighbours and axis are those of one of them. Only the defect's own atoms, those with the most spin and the most strongly coupled are given, and none that lies nearly as close to the defect's image in the next cell. The values are for one frozen structure, whose spin can be gathered on fewer atoms than ESR finds. A real centre that hops or tunnels between like distortions shows their average, and one on another of the host's sites may differ.", "approximate_point_group": "Cs", "shells": [{"nucleus": "⁵⁵Mn", "count": 1, "role": "the defect's own and the one with the most spin in HSE06", "place_Å": "0.78 -0.45 1.46", "neighbours": "4 N at 1.72 to 1.84 Å", "spin_on_each_atom": {"HSE06": 2.204, "DD-PBE0": 2.06, "r²SCAN": 1.952, "PBEsol": 1.759, "PBEsol on the mesh": 1.744}, "spin_in_its_sphere_in_HSE06": {"s": 0.015, "p": -0.005, "d": 2.163}, "isotropic_a_MHz": {"HSE06": -78.5, "DD-PBE0": -83.2, "r²SCAN": -61.3, "PBEsol": -85.0, "PBEsol on the mesh": -84.6}, "core's_part_of_a_in_HSE06_MHz": -270, "axial_b_MHz": {"HSE06": -26.4, "DD-PBE0": -26.3, "r²SCAN": -23.9, "PBEsol": -25.1, "PBEsol on the mesh": -25.2}, "principal_values_in_HSE06_MHz": [-131, -57.6, -46.6], "axis_of_b_in_HSE06": "0.84 -0.49 0.23", "quadrupole_coupling_eQVzz/h_MHz": {"HSE06": -17.0, "DD-PBE0": -16.2, "r²SCAN": -13.9, "PBEsol": -14.1, "PBEsol on the mesh": -14.4}, "η_in_HSE06": 0.11}, {"nucleus": "⁹Be", "count": 1, "role": "the defect's own", "place_Å": "-0.78 0.45 -1.46", "from_the_nearest_atom_with_the_most_spin_Å": 3.43, "neighbours": "3 N at 1.73 Å", "spin_on_each_atom": {"HSE06": 0.006, "DD-PBE0": 0.006, "r²SCAN": 0.006, "PBEsol": 0.008, "PBEsol on the mesh": 0.008}, "spin_in_its_sphere_in_HSE06": {"p": 0.002}, "isotropic_a_MHz": {"HSE06": -0.26, "DD-PBE0": -0.23, "r²SCAN": -0.12, "PBEsol": -0.19, "PBEsol on the mesh": -0.19}, "axial_b_MHz": {"HSE06": -0.29, "DD-PBE0": -0.29, "r²SCAN": -0.29, "PBEsol": -0.29, "PBEsol on the mesh": -0.28}, "principal_values_in_HSE06_MHz": [-0.85, 0.04, 0.03], "axis_of_b_in_HSE06": "0.44 -0.26 0.86", "quadrupole_coupling_eQVzz/h_MHz": {"HSE06": 1.85, "DD-PBE0": 1.83, "r²SCAN": 1.77, "PBEsol": 1.77, "PBEsol on the mesh": 1.77}, "η_in_HSE06": 0.0}, {"nucleus": "⁶⁹Ga", "count": 2, "place_Å": "-0.76 2.32 1.48", "from_the_nearest_atom_with_the_most_spin_Å": 3.16, "neighbours": "4 N at 1.92 to 2.02 Å", "spin_on_each_atom": {"HSE06": 0.01, "DD-PBE0": 0.01, "r²SCAN": 0.011, "PBEsol": 0.012, "PBEsol on the mesh": 0.012}, "spin_in_its_sphere_in_HSE06": {"s": 0.004, "p": 0.007, "d": -0.001}, "isotropic_a_MHz": {"HSE06": 36.1, "DD-PBE0": 33.6, "r²SCAN": 37.3, "PBEsol": 34.2, "PBEsol on the mesh": 33.0}, "axial_b_MHz": {"HSE06": 1.94, "DD-PBE0": 2.16, "r²SCAN": 2.37, "PBEsol": 2.75, "PBEsol on the mesh": 2.71}, "principal_values_in_HSE06_MHz": [40.0, 34.3, 34.1], "axis_of_b_in_HSE06": "-0.19 0.96 0.20", "quadrupole_coupling_eQVzz/h_MHz": {"HSE06": 26.3, "DD-PBE0": 26.2, "r²SCAN": 25.1, "PBEsol": 25.2, "PBEsol on the mesh": 25.2}, "η_in_HSE06": 0.2}, {"nucleus": "⁶⁹Ga", "count": 2, "place_Å": "2.31 0.44 -1.18", "from_the_nearest_atom_with_the_most_spin_Å": 3.19, "neighbours": "4 N at 1.92 to 2.04 Å", "spin_on_each_atom": {"HSE06": 0.009, "DD-PBE0": 0.009, "r²SCAN": 0.01, "PBEsol": 0.012, "PBEsol on the mesh": 0.011}, "spin_in_its_sphere_in_HSE06": {"s": 0.003, "p": 0.007}, "isotropic_a_MHz": {"HSE06": 28.8, "DD-PBE0": 28.1, "r²SCAN": 31.5, "PBEsol": 32.9, "PBEsol on the mesh": 31.1}, "axial_b_MHz": {"HSE06": 2.28, "DD-PBE0": 2.44, "r²SCAN": 2.6, "PBEsol": 2.97, "PBEsol on the mesh": 2.99}, "principal_values_in_HSE06_MHz": [33.4, 26.6, 26.4], "axis_of_b_in_HSE06": "-0.12 -0.11 0.99", "quadrupole_coupling_eQVzz/h_MHz": {"HSE06": 27.9, "DD-PBE0": 27.7, "r²SCAN": 27.0, "PBEsol": 26.6, "PBEsol on the mesh": 26.6}, "η_in_HSE06": 0.46}, {"nucleus": "⁶⁹Ga", "count": 2, "place_Å": "2.38 2.32 1.47", "from_the_nearest_atom_with_the_most_spin_Å": 3.2, "neighbours": "4 N at 1.93 to 2.02 Å", "spin_on_each_atom": {"HSE06": 0.007, "DD-PBE0": 0.007, "r²SCAN": 0.008, "PBEsol": 0.009, "PBEsol on the mesh": 0.009}, "spin_in_its_sphere_in_HSE06": {"s": 0.003, "p": 0.005}, "isotropic_a_MHz": {"HSE06": 27.5, "DD-PBE0": 26.2, "r²SCAN": 29.1, "PBEsol": 28.8, "PBEsol on the mesh": 27.8}, "axial_b_MHz": {"HSE06": 1.62, "DD-PBE0": 1.76, "r²SCAN": 1.9, "PBEsol": 2.15, "PBEsol on the mesh": 2.15}, "principal_values_in_HSE06_MHz": [30.8, 26.0, 25.8], "axis_of_b_in_HSE06": "0.16 0.97 0.20", "quadrupole_coupling_eQVzz/h_MHz": {"HSE06": 23.0, "DD-PBE0": 22.8, "r²SCAN": 22.0, "PBEsol": 21.7, "PBEsol on the mesh": 21.6}, "η_in_HSE06": 0.2}, {"nucleus": "⁶⁹Ga", "count": 2, "place_Å": "2.44 0.47 4.04", "from_the_nearest_atom_with_the_most_spin_Å": 3.2, "neighbours": "4 N at 1.93 to 2.01 Å", "spin_on_each_atom": {"HSE06": 0.007, "DD-PBE0": 0.008, "r²SCAN": 0.009, "PBEsol": 0.01, "PBEsol on the mesh": 0.01}, "spin_in_its_sphere_in_HSE06": {"s": 0.003, "p": 0.006}, "isotropic_a_MHz": {"HSE06": 22.0, "DD-PBE0": 20.6, "r²SCAN": 23.3, "PBEsol": 22.3, "PBEsol on the mesh": 22.1}, "axial_b_MHz": {"HSE06": 1.87, "DD-PBE0": 2.04, "r²SCAN": 2.2, "PBEsol": 2.54, "PBEsol on the mesh": 2.51}, "principal_values_in_HSE06_MHz": [25.7, 20.2, 20.0], "axis_of_b_in_HSE06": "0.79 0.42 0.44", "quadrupole_coupling_eQVzz/h_MHz": {"HSE06": 21.7, "DD-PBE0": 21.6, "r²SCAN": 21.0, "PBEsol": 20.9, "PBEsol on the mesh": 20.9}, "η_in_HSE06": 0.21}, {"nucleus": "⁶⁹Ga", "count": 2, "place_Å": "4.00 -0.49 1.47", "from_the_nearest_atom_with_the_most_spin_Å": 3.22, "neighbours": "4 N at 1.93 to 2.03 Å", "spin_on_each_atom": {"HSE06": 0.007, "DD-PBE0": 0.007, "r²SCAN": 0.007, "PBEsol": 0.008, "PBEsol on the mesh": 0.008}, "spin_in_its_sphere_in_HSE06": {"s": 0.003, "p": 0.005}, "isotropic_a_MHz": {"HSE06": 22.7, "DD-PBE0": 21.0, "r²SCAN": 23.3, "PBEsol": 21.8, "PBEsol on the mesh": 21.1}, "axial_b_MHz": {"HSE06": 1.38, "DD-PBE0": 1.48, "r²SCAN": 1.59, "PBEsol": 1.8, "PBEsol on the mesh": 1.82}, "principal_values_in_HSE06_MHz": [25.5, 21.4, 21.3], "axis_of_b_in_HSE06": "0.90 -0.34 0.26", "quadrupole_coupling_eQVzz/h_MHz": {"HSE06": 22.9, "DD-PBE0": 22.7, "r²SCAN": 21.9, "PBEsol": 21.8, "PBEsol on the mesh": 21.7}, "η_in_HSE06": 0.16}, {"nucleus": "¹⁴N", "count": 2, "place_Å": "2.29 0.40 0.86", "from_the_nearest_atom_with_the_most_spin_Å": 1.83, "neighbours": "1 Mn at 1.83 Å and 3 Ga at 2.02 to 2.04 Å", "spin_on_each_atom": {"HSE06": -0.064, "DD-PBE0": -0.038, "r²SCAN": -0.016, "PBEsol": 0.013, "PBEsol on the mesh": 0.014}, "spin_in_its_sphere_in_HSE06": {"s": -0.004, "p": -0.059}, "isotropic_a_MHz": {"HSE06": -3.33, "DD-PBE0": -2.56, "r²SCAN": -1.32, "PBEsol": -1.45, "PBEsol on the mesh": -1.46}, "core's_part_of_a_in_HSE06_MHz": 2.05, "axial_b_MHz": {"HSE06": -2.39, "DD-PBE0": -1.95, "r²SCAN": -1.53, "PBEsol": -1.19, "PBEsol on the mesh": -1.22}, "principal_values_in_HSE06_MHz": [-8.1, -1.68, -0.2], "axis_of_b_in_HSE06": "0.79 0.52 -0.33", "quadrupole_coupling_eQVzz/h_MHz": {"HSE06": 1.24, "DD-PBE0": 1.11, "r²SCAN": 0.96, "PBEsol": 0.68, "PBEsol on the mesh": 0.69}, "η_in_HSE06": 0.22}], "agreement_between_methods": {"about": "Each is against HSE06. The overlap is 1 − Σ|s − s′|/Σ(|s| + |s′|) over all atoms, and is 1 where their spins are the same. The counts and the mean are over the shells above that have a principal value of 5 MHz or more in HSE06, and the mean is of the changes' sizes, in the principal value whose axis lies nearest to that of HSE06's largest.", "DD-PBE0": {"overlap_of_the_atoms'_spins": 0.94, "shells_with_the_same_sign_of_a": "7 of 7", "same_strongest_shell": true, "mean_change_in_the_largest_principal_value_percent": 6}, "r²SCAN": {"overlap_of_the_atoms'_spins": 0.9, "shells_with_the_same_sign_of_a": "7 of 7", "same_strongest_shell": true, "mean_change_in_the_largest_principal_value_percent": 14}, "PBEsol": {"overlap_of_the_atoms'_spins": 0.81, "shells_with_the_same_sign_of_a": "7 of 7", "same_strongest_shell": true, "mean_change_in_the_largest_principal_value_percent": 12}}, "host_crystal": {"space_group": "P6_3mc", "primitive_cell_Å": ["3.1839 0.0000 0.0000", "-1.5920 2.7574 0.0000", "0.0000 0.0000 5.1846"], "supercell_matrix": [[3, -1, 1], [-2, -3, 2], [1, -2, -2]], "nearest_image_Å": 12.6}, "run_times": ["a rough start in PBEsol or PBEsol+U, an HSE06 relaxation, and the couplings in HSE06 and then in the three other methods, and in PBEsol on a mesh, in VASP (156 atoms): 25,573 s on 32 vCPUs (AMD EPYC)."]}